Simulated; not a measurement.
{"formula": "RbLiBeTe2", "space_group": "I-4m2", "property": "relaxed structure and formation energy", "method": {"name": "r²SCAN+rVV10", "program": "dft"}, "notes": ["A learned potential took the relaxation's first steps, and DFT finished it. No distortion of lower symmetry was looked for, except any that an order of spins or orbitals brings, so the crystal may be unstable against one.", "The values with spin–orbit coupling rest on a further run, with no atom moved. All the others leave it out.", "The hull is built from a list of measured and predicted phases of these elements, in the same method. Most of those were relaxed by a learned potential and then loosely by DFT, which in a few left the potential's cell as it was.", "The formation energy is relative to bcc Rb, bcc Li, hcp Be and trigonal Te.", "Our list of phases has no other structure of this formula, so none was compared.", "The gap in r²SCAN+rVV10 is typically 20 to 30% too narrow, by our tests.", "With spin–orbit coupling a gap in r²SCAN+rVV10 is usually too narrow, so it needn't be nearer the real one than the gap without."], "structure": {"cell": {"a": 4.25, "c": 14.922}, "sites": [["Rb", "2a", 0, 0, 0], ["Li", "2c", 0, 0.5, 0.25], ["Be", "2d", 0, 0.5, 0.75], ["Te", "4e", 0, 0, 0.3502]], "relaxed_in": "r²SCAN+rVV10", "before_relaxation": {"source": "a calculated one, made by putting other elements into a structure from the Materials Project or the Crystallography Open Database and relaxing it with the learned potential PET-OMat", "space_group": "I-4m2", "cell": {"a": 4.282, "c": 15.173}, "sites": [["Rb", "2a", 0, 0, 0], ["Li", "2c", 0, 0.5, 0.25], ["Be", "2d", 0, 0.5, 0.75], ["Te", "4e", 0, 0, 0.3486]]}}, "values": {"formation_energy_eV_per_atom": -0.909, "energy_above_hull_meV_per_atom": 26, "cohesive_energy_eV_per_atom": 3.18, "band_gap_eV": 2.53, "gap_is_direct": false, "least_direct_gap_eV": 2.57, "density_g_per_cm3": 4.39, "volume_Å3_per_atom": 26.95, "magnetic_order": "none", "formation_energy_with_spin_orbit_eV_per_atom": -0.902, "band_gap_with_spin_orbit_eV": 2.26, "least_direct_gap_with_spin_orbit_eV": 2.31, "dimensions_of_bonding": 3, "is_polar": false, "nearest_neighbours_Å": {"Be–Te": 2.6, "Li–Te": 2.6, "Rb–Te": 3.75}, "neighbours": {"Rb": "8 Te at 3.75 Å [RbTe₈ cube]", "Li": "4 Te at 2.60 Å [LiTe₄ tetrahedron]", "Be": "4 Te at 2.60 Å [BeTe₄ tetrahedron]", "Te": "2 Li at 2.60 Å, 2 Be at 2.60 Å and 4 Rb at 3.75 Å"}, "shortest_distances_of_other_pairs_Å": {"Li–Be": 3.01}, "lowest_mixture_of_other_formulas": [{"formula": "RbLiTe", "space_group": "P4/nmm", "share_of_atoms": 0.6, "formation_energy_eV_per_atom": -1.252, "structure_is_by_analogy": true}, {"formula": "BeTe", "space_group": "F-43m", "share_of_atoms": 0.4, "formation_energy_eV_per_atom": -0.461, "structure_is_from": "the Materials Project"}], "energy_above_that_mixture_meV_per_atom": 26}, "notes_on_the_results": {"notes": ["Through its 4 Te, Li shares edges with 4 Be, and corners with 4 Li (Li–Te–Li 110°). Through its 4 Te, Be shares edges with 4 Li, and corners with 4 Be (Be–Te–Be 110°). That count leaves out Rb.", "No moments survive from a start with parallel spins.", "The band gap is indirect, from Γ to the zone-boundary point k = (0, 0, 1). The least direct gap lies at the zone-boundary point k = (0, 0, 1). Here k is in the reciprocal axes of the conventional cell."], "on_the_method": {"known_error": "On compounds with a large volume per atom in our tests, it missed measured formation enthalpies by 0.06 eV per atom and volumes by 1.7% on average. Its competing phases and elements may have used any of our builds. Put on one zero, their energies agreed within 0.13 meV per atom in nine of ten, but about one magnetic run in fifty ended in another state."}}, "run_times": {"relaxation_and_ground_state": ["The learned potential PET-MAD, first guess at the structure, which DFT may not use (5 atoms): 10 s on 4 vCPUs (AMD EPYC).", "r²SCAN+rVV10 single point, 3 runs (5 atoms): from 3 s (75 k-points) to 22 s (64 k-points, spin-polarised) on 4 vCPUs, summing to 30 s.", "r²SCAN+rVV10 relaxation (5 atoms, 64 k-points, 5 steps): 12 s on 4 vCPUs (AMD EPYC).", "r²SCAN+rVV10 single point with band energies, 6 runs (5 atoms, 64 k-points): from 3 s to 9 s (both of those: bands at 6 k-points) on 4 vCPUs, summing to 38 s.", "r²SCAN+rVV10+SOC single point with band energies, 2 runs (5 atoms, 75 k-points): 7 s (with a search for the band edges over many further k-points) and 18 s (bands at 6 k-points) on 4 vCPUs.", "Together these used 7.7 vCPU-minutes."]}}